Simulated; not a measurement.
{"series": "Atoms on a site of Se, beside another of the same across the layer, in monolayer MoSe₂", "what_changes": "what is put in", "about": "These values are gathered from the members' own records, and the series may have further members that aren't given here. A pair of members is compared in the methods that have both. The methods disagree on it if two put it in opposite orders, each by more than any stated margin, and it's otherwise too close to tell if one is within that margin. Signs are counted likewise. A percentage is null where the mean size is within the margin. Agreement between methods doesn't show that they're right.", "quantities": [{"quantity": "the neutral defect's formation energy, with every element from its own phase, in eV", "methods_and_checks": ["Plane-wave DFT, of single defects or pairs in free-standing monolayers, in cells of 72 to 252 sites at Γ, with no spin–orbit coupling. Each charge's lowest shape and spin was searched for, and charged cells are corrected to a lone defect. HSE06, r²SCAN+rVV10 and rev-vdW-DF2 are relaxed on their own lattices. The screened hybrid, whose exact exchange follows the sheet's screening, is a single point on HSE06's structure. X_Y is X on a site of Y, v a vacancy, ad an adatom and i an interstitial. The levels missed their lab check, by about 15% of the gap against 12 that were measured on substrates, and ordered those no better than chance. HSE06's type of doping was right in 24 of 26 cases. No formation energy was checked against a measurement."], "members": [{"member": "C_Se–C_Se(across)", "HSE06": 6.67, "r²SCAN+rVV10": 6.33, "rev-vdW-DF2": 6.05}, {"member": "N_Se–N_Se(across)", "HSE06": 3.23, "r²SCAN+rVV10": 2.71, "rev-vdW-DF2": 2.54}, {"member": "O_Se–O_Se(across)", "HSE06": -2.53, "r²SCAN+rVV10": -3.3, "rev-vdW-DF2": -3.45}, {"member": "F_Se–F_Se(across)", "HSE06": -1.28, "r²SCAN+rVV10": -1.97, "rev-vdW-DF2": -1.6}, {"member": "P_Se–P_Se(across)", "HSE06": 2.38, "r²SCAN+rVV10": 2.35, "rev-vdW-DF2": 2.18}, {"member": "S_Se–S_Se(across)", "HSE06": -0.6, "r²SCAN+rVV10": -0.71, "rev-vdW-DF2": -0.82}, {"member": "Cl_Se–Cl_Se(across)", "HSE06": 1.7, "r²SCAN+rVV10": 1.04, "rev-vdW-DF2": 1.27}, {"member": "Te_Se–Te_Se(across)", "HSE06": 1.43, "r²SCAN+rVV10": 1.5, "rev-vdW-DF2": 1.41}], "agreement": {"margin": 0.1, "all methods": {"on_each_member's_sign": {"agree": 8, "disagree": 0}, "on_each_pair's_order": {"agree": 27, "disagree": 1}}, "r²SCAN+rVV10 against HSE06": {"on_each_member's_sign": {"agree": 8, "disagree": 0}, "on_each_pair's_order": {"agree": 27, "disagree": 1}, "mean_difference": -0.381, "mean_absolute_difference_as_percent_of_the_mean_size": 16.1, "mean_absolute_difference_in_changes_between_members_as_percent_of_their_mean_size": 11.4}, "rev-vdW-DF2 against HSE06": {"on_each_member's_sign": {"agree": 8, "disagree": 0}, "on_each_pair's_order": {"agree": 27, "disagree": 1}, "mean_difference": -0.427, "mean_absolute_difference_as_percent_of_the_mean_size": 17.3, "mean_absolute_difference_in_changes_between_members_as_percent_of_their_mean_size": 10.5}}}, {"quantity": "the (+1/0) level, in eV above the middle of each method's own gap", "methods_and_checks": ["Plane-wave DFT, of single defects or pairs in free-standing monolayers, in cells of 72 to 252 sites at Γ, with no spin–orbit coupling. Each charge's lowest shape and spin was searched for, and charged cells are corrected to a lone defect. HSE06, r²SCAN+rVV10 and rev-vdW-DF2 are relaxed on their own lattices. The screened hybrid, whose exact exchange follows the sheet's screening, is a single point on HSE06's structure. X_Y is X on a site of Y, v a vacancy, ad an adatom and i an interstitial. The levels missed their lab check, by about 15% of the gap against 12 that were measured on substrates, and ordered those no better than chance. HSE06's type of doping was right in 24 of 26 cases. No formation energy was checked against a measurement."], "members": [{"member": "C_Se–C_Se(across)", "note": "HSE06's gap is 1.98 eV.", "HSE06": -1.1, "screened hybrid": -1.08, "r²SCAN+rVV10": -1.04}, {"member": "N_Se–N_Se(across)", "note": "No such level was found in or near the gap."}, {"member": "O_Se–O_Se(across)", "note": "No such level was found in or near the gap."}, {"member": "F_Se–F_Se(across)", "note": "HSE06's gap is 1.98 eV.", "HSE06": -0.11, "screened hybrid": -0.04, "r²SCAN+rVV10": -0.01, "rev-vdW-DF2": 0.04}, {"member": "P_Se–P_Se(across)", "note": "HSE06's gap is 1.98 eV.", "HSE06": -1.21, "screened hybrid": -1.15}, {"member": "S_Se–S_Se(across)", "note": "No such level was found in or near the gap."}, {"member": "Cl_Se–Cl_Se(across)", "note": "HSE06's gap is 1.98 eV.", "HSE06": 0.02, "screened hybrid": 0.07, "r²SCAN+rVV10": 0.07, "rev-vdW-DF2": 0.13}, {"member": "Te_Se–Te_Se(across)", "note": "No such level was found in or near the gap."}], "agreement": {"margin": 0.1, "all methods": {"on_each_member's_sign": {"agree": 2, "disagree": 0, "too_close_to_tell": 2}, "on_each_pair's_order": {"agree": 4, "disagree": 0, "too_close_to_tell": 2}}, "screened hybrid against HSE06": {"on_each_member's_sign": {"agree": 2, "disagree": 0, "too_close_to_tell": 2}, "on_each_pair's_order": {"agree": 5, "disagree": 0, "too_close_to_tell": 1}, "mean_difference": 0.05, "mean_absolute_difference_as_percent_of_the_mean_size": 8.2, "mean_absolute_difference_in_changes_between_members_as_percent_of_their_mean_size": 3.4}, "r²SCAN+rVV10 against HSE06": {"on_each_member's_sign": {"agree": 1, "disagree": 0, "too_close_to_tell": 2}, "on_each_pair's_order": {"agree": 2, "disagree": 0, "too_close_to_tell": 1}, "mean_difference": 0.07, "mean_absolute_difference_as_percent_of_the_mean_size": 17.1, "mean_absolute_difference_in_changes_between_members_as_percent_of_their_mean_size": 4.5}, "rev-vdW-DF2 against HSE06": {"on_each_member's_sign": {"agree": 0, "disagree": 0, "too_close_to_tell": 2}, "on_each_pair's_order": {"agree": 0, "disagree": 0, "too_close_to_tell": 1}, "mean_difference": 0.13, "mean_absolute_difference_as_percent_of_the_mean_size": null, "mean_absolute_difference_in_changes_between_members_as_percent_of_their_mean_size": 30.8}}}, {"quantity": "the (0/-1) level, in eV above the middle of each method's own gap", "methods_and_checks": ["Plane-wave DFT, of single defects or pairs in free-standing monolayers, in cells of 72 to 252 sites at Γ, with no spin–orbit coupling. Each charge's lowest shape and spin was searched for, and charged cells are corrected to a lone defect. HSE06, r²SCAN+rVV10 and rev-vdW-DF2 are relaxed on their own lattices. The screened hybrid, whose exact exchange follows the sheet's screening, is a single point on HSE06's structure. X_Y is X on a site of Y, v a vacancy, ad an adatom and i an interstitial. The levels missed their lab check, by about 15% of the gap against 12 that were measured on substrates, and ordered those no better than chance. HSE06's type of doping was right in 24 of 26 cases. No formation energy was checked against a measurement."], "members": [{"member": "C_Se–C_Se(across)", "note": "HSE06's gap is 1.98 eV.", "HSE06": -0.16, "screened hybrid": -0.12, "r²SCAN+rVV10": -0.05, "rev-vdW-DF2": -0.04}, {"member": "N_Se–N_Se(across)", "note": "HSE06's gap is 1.98 eV.", "HSE06": 0.77, "screened hybrid": 0.6, "r²SCAN+rVV10": 0.6, "rev-vdW-DF2": 0.56}, {"member": "O_Se–O_Se(across)", "note": "HSE06's gap is 1.98 eV. In HSE06 and the screened hybrid the perfect sheet's own level for trapped electrons is deeper than this one or within 0.2 eV of it, so in this step the defect holds them little better, if at all.", "HSE06": 1.11, "screened hybrid": 1.16}, {"member": "F_Se–F_Se(across)", "note": "HSE06's gap is 1.98 eV.", "HSE06": 0.74, "screened hybrid": 0.83, "r²SCAN+rVV10": 0.8, "rev-vdW-DF2": 0.83}, {"member": "P_Se–P_Se(across)", "note": "HSE06's gap is 1.98 eV.", "HSE06": 0.33, "screened hybrid": 0.31, "r²SCAN+rVV10": 0.37, "rev-vdW-DF2": 0.32}, {"member": "S_Se–S_Se(across)", "note": "No such level was found in or near the gap."}, {"member": "Cl_Se–Cl_Se(across)", "note": "HSE06's gap is 1.98 eV. In HSE06 and the screened hybrid the perfect sheet's own level for trapped electrons is deeper than this one or within 0.2 eV of it, so in this step the defect holds them little better, if at all. At the charge -1, r²SCAN+rVV10 has another shape or spin than HSE06, and rev-vdW-DF2 starts from that.", "HSE06": 1.07, "screened hybrid": 1.1, "r²SCAN+rVV10": 0.89, "rev-vdW-DF2": 0.59}, {"member": "Te_Se–Te_Se(across)", "note": "HSE06's gap is 1.98 eV. In HSE06 and the screened hybrid the perfect sheet's own level for trapped electrons is deeper than this one or within 0.2 eV of it, so in this step the defect holds them little better, if at all.", "HSE06": 1.19, "screened hybrid": 1.22}], "agreement": {"margin": 0.1, "all methods": {"on_each_member's_sign": {"agree": 6, "disagree": 0, "too_close_to_tell": 1}, "on_each_pair's_order": {"agree": 16, "disagree": 1, "too_close_to_tell": 4}}, "screened hybrid against HSE06": {"on_each_member's_sign": {"agree": 7, "disagree": 0}, "on_each_pair's_order": {"agree": 18, "disagree": 0, "too_close_to_tell": 3}, "mean_difference": 0.00714, "mean_absolute_difference_as_percent_of_the_mean_size": 8.0, "mean_absolute_difference_in_changes_between_members_as_percent_of_their_mean_size": 15.7}, "r²SCAN+rVV10 against HSE06": {"on_each_member's_sign": {"agree": 4, "disagree": 0, "too_close_to_tell": 1}, "on_each_pair's_order": {"agree": 8, "disagree": 0, "too_close_to_tell": 2}, "mean_difference": -0.028, "mean_absolute_difference_as_percent_of_the_mean_size": 18.2, "mean_absolute_difference_in_changes_between_members_as_percent_of_their_mean_size": 27.9}, "rev-vdW-DF2 against HSE06": {"on_each_member's_sign": {"agree": 4, "disagree": 0, "too_close_to_tell": 1}, "on_each_pair's_order": {"agree": 7, "disagree": 1, "too_close_to_tell": 2}, "mean_difference": -0.098, "mean_absolute_difference_as_percent_of_the_mean_size": 29.6, "mean_absolute_difference_in_changes_between_members_as_percent_of_their_mean_size": 51.7}}}]}